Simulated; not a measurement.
{"fragment": "CH3CH2CH", "formula": "C3H6", "face": "TiSi(210)", "about": "Part of a network of reactions for the thermal atomic layer deposition of TiSi on itself. The slab was cut from the crystal at rev-vdW-DF2's lattice (a = 6.520, b = 3.632, c = 4.994 Å), and is 8.2 Å thick, with its lowest 56% of atoms held and Si outermost. In rev-vdW-DF2 it had the lowest surface energy of 38 endings of 9 low-index faces that aren't polar, each in its smallest cell, at chemical potentials midway between those of the film's equilibria with its two neighbouring solids. In rev-vdW-DF2's tests of this slab with Cl, CO and an adatom, a finer k-mesh than the energies' moved an energy of adsorption by up to 0.005 eV (0.3%), a wider cell (where the site was the same) by 0.006 eV (0.4%), and more held layers by 0.03 eV (1.6%), where the percentages are of those energies' mean size.", "method": "Plane-wave PAW DFT. rev-vdW-DF2 made the structures and vibrations, from starts that learned potentials proposed, and r²SCAN+rVV10, optB88-vdW and RPBE are single points on those structures. optB88-vdW is close kin to rev-vdW-DF2, so their agreement shows little, and RPBE has no dispersion, so it binds large fragments too weakly. A star marks what is adsorbed. Each fragment is alone in its cell on a clean face, where a film that grows is crowded and rough. Energies are electronic, with no zero-point energy unless they say so. The slab is Ti32Si32, with its lowest 36 atoms held, in a cell of 0.97 nm² by 25 Å, with a dipole correction. Its k-mesh is 2×2 shifted for structures and 3×3 shifted for energies, which are extrapolated from a Gaussian smearing of 0.2 eV. Each energy had a search for lower electronic states. rev-vdW-DF2's also tested for a magnet, and the other methods have spin only where it found one. Free molecules and solids were relaxed in rev-vdW-DF2 too, in cells and meshes of their own, and each method has one cutoff for them and the slab. Atoms count as bonded within 1.22 times the sum of their covalent radii plus 0.1 Å, and hollows of different stacking aren't told apart. Wavenumbers are with the slab held still, so by the reduced mass the stretch of a bond to one of its atoms is too low, by up to about half where that atom is much the lighter.", "search": "The learned potential PET-MAD relaxed 112 starts, which were made by docking it at random sites. It then tried 64 changes to the lowest. Another learned potential relaxed 144 more starts. DFT relaxed 5 of the proposed structures.", "known_errors": ["Against 9 binding energies of H, O and small molecules on Ru, Rh and Ir, derived from measurements, the mean absolute error was 0.33 eV (29% of the mean size) in rev-vdW-DF2, 0.49 (43%) in r²SCAN+rVV10, 0.33 (29%) in optB88-vdW and 0.29 (25%) in RPBE. In rev-vdW-DF2, all of them were too strong. RPBE's error is mostly that of NH₃ and two alkanes, which it binds too weakly or not at all. In rev-vdW-DF2, 7 differences between them of over 0.2 eV (0.61 on average) were 25% off, and 100% had the right sign. So rev-vdW-DF2 missed our pass mark (0.2 eV and 25%, with differences under 50% off and 85% right in sign). Trends between faces are barely tested. No measured case had a halogen, a precursor or a large ligand, or was on Mo or a compound.", "A random 75 early fragments were searched again, about three times as hard and from another seed. In rev-vdW-DF2 that found a state over 0.1 eV lower (3% of a mean formation energy) in 6 of them, by at most 0.8 eV. The larger ones among them had had about 50 to 65 starts on PET-MAD, where later ones have 112."], "first_starts_that_became_something_else_on_PET-MAD": {"CH3CHCH2*": 1}, "formation_energy_eV": {"reaction": "3 CH4(g) → CH3CH2CH* + 3 H2(g)", "rev-vdW-DF2": 1.55, "r²SCAN+rVV10": 1.79, "optB88-vdW": 1.57, "RPBE": 2.72, "range": "1.17 eV, 61% of their mean size (0.24 eV without RPBE)", "signs": "agree"}, "in_rev-vdW-DF2": {"bonded": "C to 1 Si and 2 Ti; H to 1 Ti (×2); C to 1 Ti", "bonds_to_the_slab_Å": {"C1–Si(s)": [1.89], "C1–Ti(s)": [2.2, 2.31], "H2–Ti(s)": [2.13], "C3–Ti(s)": [2.5], "H5–Ti(s)": [2.01]}, "own_bonds_Å": {"C1–H2": 1.12, "C1–C3": 1.51, "C3–H4": 1.1, "C3–H5": 1.15, "C3–C6": 1.53, "C6–H7": 1.1, "C6–H8": 1.1, "C6–H9": 1.1}, "bader_charge_e": -1.14, "bader_charges_e": {"C1": -1.14, "H2": 0.0, "C3": 0.01, "H4": 0.02, "H5": -0.07, "C6": 0.03, "H7": 0.01, "H8": 0.0, "H9": 0.0}, "work_function_eV": {"clean": 4.59, "with_it": 4.08}, "d_band_centre_of_the_bonded_atoms_when_clean_eV": 1.05, "largest_move_of_a_slab_atom_Å": 0.22, "wavenumbers_cm-1": "88 107 170 236 274 302 388 614 656 744 902 1024 1053 1064 1185 1239 1300 1359 1436 1441 1526 2393 2701 2928 2944 3011 3017", "poses_and_their_eV_above_it_on_the_structures_mesh": [["C to 1 Si and 2 Ti; H to 1 Ti (×2); C to 1 Ti", 0.0], ["C to 1 Si and 2 Ti; C to 1 Ti; H to 1 Ti", 0.24], ["C to 1 Si and 2 Ti; H to 1 Ti", 0.34]], "structure_Å": "C1 0.00 0.00 0.97; H2 0.88 -0.63 1.28; C3 -1.07 -0.01 2.04; H4 -1.00 0.88 2.69; H5 -2.14 0.12 1.62; C6 -1.10 -1.29 2.89; H7 -1.21 -2.18 2.26; H8 -0.17 -1.37 3.47; H9 -1.95 -1.27 3.59; Ti(s) 1.00 -1.10 -0.79; Ti(s) -1.74 0.13 -0.36; Si(s) 0.40 1.62 0.08"}, "run_times": ["a search for a fragment's poses with the learned potential PET-MAD (73 atoms): 511 s on 16 vCPUs (Intel Xeon).", "relaxations with a learned potential, and not DFT (73 atoms): 28 s on one shared H100.", "rev-vdW-DF2 relaxation of a slab, 6 runs (64 to 73 atoms): 48 to 252 s each on 16 vCPUs (AMD EPYC, Intel Xeon).", "rev-vdW-DF2 single point on a slab, with a search for lower electronic states, 3 runs (64 to 73 atoms): 60 to 227 s each on 16 vCPUs (AMD EPYC, Intel Xeon).", "r²SCAN+rVV10 single point on a slab, with a search for lower electronic states, 2 runs (64 to 73 atoms): 346 to 405 s each on 16 vCPUs (Intel Xeon).", "optB88-vdW single point on a slab, with a search for lower electronic states, 2 runs (64 to 73 atoms): 42 to 72 s each on 16 vCPUs (Intel Xeon).", "RPBE single point on a slab, with a search for lower electronic states, 2 runs (64 to 73 atoms): 32 to 36 s each on 16 vCPUs (AMD EPYC, Intel Xeon).", "rev-vdW-DF2 force constants of an adsorbate by finite differences in the DFT code, 2 runs (73 atoms): 499 to 720 s each on 16 vCPUs (Intel Xeon)."]}